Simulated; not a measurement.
{"formula": "Li3NbO4", "space_group": "Pmn2_1", "property": "Raman spectrum", "method": {"name": "harmonic modes at Γ, from force constants, Born charges and Raman tensors by perturbation theory in r²SCAN, with Placzek's formula for a powder's areas at 532 nm and 300 K, off resonance", "program": "The DFT code, with our own scripts for the modes, their symmetries and their areas", "known_error": "In our tests on 40 insulators, half of 110 measured Raman lines were met within 1.4%, and nine in ten within 7%; the line of largest area was the one that is measured strongest in 8 of 10 crystals (whose spectra we took from memory), and no efficiency was set against a measured one."}, "notes": ["Strongest means of largest area. Widths aren't calculated, and a narrow line may stand taller.", "Only a few kinds of bond are examined in naming a mode's motion, so it may also stretch others.", "Stability away from Γ wasn't calculated.", "The remaining notes are on the crystal's structure and ground state.", "In a wide-gap oxide of Ti, V, Nb, Ta, Mo or W, the gap in r²SCAN is typically 0 to 15% below the measured edge of absorption, by our tests."], "values": {"lines_allowed_by_symmetry": 45, "strongest_line_cm-1": 817, "strongest_line_percent_of_area": 47, "strongest_line_efficiency_1e-9_per_cm_per_sr": 130, "total_efficiency_1e-9_per_cm_per_sr": 270, "lines": [{"frequency_cm-1": 116, "symmetry": "A2", "area_percent_of_strongest": "<1", "kinetic_energy_and_motion": "Nb 66%, O 29%; shifts NbO₄ groups"}, {"frequency_cm-1": 129, "symmetry": "A1", "area_percent_of_strongest": "<1", "kinetic_energy_and_motion": "Nb 71%, O 25%; shifts NbO₄ groups"}, {"frequency_cm-1": 142, "symmetry": "B2", "area_percent_of_strongest": "<1", "kinetic_energy_and_motion": "Nb 74%, O 23%; shifts NbO₄ groups"}, {"frequency_cm-1": 205, "symmetry": "A2", "area_percent_of_strongest": 2, "kinetic_energy_and_motion": "O 76%, Li 21%; turns NbO₄ groups"}, {"frequency_cm-1": 241, "symmetry": "A1", "area_percent_of_strongest": 3, "kinetic_energy_and_motion": "O 78%, Li 22%; turns NbO₄ groups"}, {"frequency_cm-1": 248, "symmetry": "B1", "area_percent_of_strongest": 3, "kinetic_energy_and_motion": "O 75%, Li 19%"}, {"frequency_cm-1": 249, "symmetry": "A2", "area_percent_of_strongest": "<1", "kinetic_energy_and_motion": "O 86%; turns NbO₄ groups"}, {"frequency_cm-1": 252, "symmetry": "B2", "area_percent_of_strongest": 3, "kinetic_energy_and_motion": "O 81%, Li 17%; turns NbO₄ groups"}, {"frequency_cm-1": 282, "symmetry": "B1", "area_percent_of_strongest": "<1", "kinetic_energy_and_motion": "O 68%, Li 17%, Nb 15%"}, {"frequency_cm-1": 294, "symmetry": "A2", "area_percent_of_strongest": 5, "kinetic_energy_and_motion": "O 68%, Li 32%; bends NbO₄ groups"}, {"frequency_cm-1": 313, "symmetry": "B2", "area_percent_of_strongest": 4, "kinetic_energy_and_motion": "O 45%, Li 38%, Nb 17%; bends NbO₄ groups"}, {"frequency_cm-1": 315, "symmetry": "A1", "area_percent_of_strongest": 2, "kinetic_energy_and_motion": "O 50%, Nb 31%, Li 19%; bends NbO₄ groups"}, {"frequency_cm-1": 321, "symmetry": "B1", "area_percent_of_strongest": "<1", "kinetic_energy_and_motion": "O 97%; turns NbO₄ groups"}, {"frequency_cm-1": 325, "symmetry": "A1", "area_percent_of_strongest": 7, "kinetic_energy_and_motion": "O 52%, Li 47%"}, {"frequency_cm-1": 336, "symmetry": "B2", "area_percent_of_strongest": 11, "kinetic_energy_and_motion": "O 78%, Li 17%; bends NbO₄ groups"}, {"frequency_cm-1": 360, "symmetry": "A1", "area_percent_of_strongest": "<1", "kinetic_energy_and_motion": "O 82%, Li 16%; bends NbO₄ groups"}, {"frequency_cm-1": 363, "symmetry": "B2", "area_percent_of_strongest": 2, "kinetic_energy_and_motion": "Li 70%, O 29%"}, {"frequency_cm-1": 367, "symmetry": "B1", "area_percent_of_strongest": 14, "kinetic_energy_and_motion": "O 85%; bends NbO₄ groups"}, {"frequency_cm-1": 375, "symmetry": "A2", "area_percent_of_strongest": 3, "kinetic_energy_and_motion": "O 57%, Li 40%"}, {"frequency_cm-1": 381, "symmetry": "B2", "area_percent_of_strongest": "<1", "kinetic_energy_and_motion": "O 77%, Li 18%; bends NbO₄ groups"}, {"frequency_cm-1": 394, "symmetry": "A1", "area_percent_of_strongest": 2, "kinetic_energy_and_motion": "Li 63%, O 36%"}, {"frequency_cm-1": 404, "symmetry": "A1", "area_percent_of_strongest": "<1", "kinetic_energy_and_motion": "Li 70%, O 30%"}, {"frequency_cm-1": 406, "symmetry": "A2", "area_percent_of_strongest": "<1", "kinetic_energy_and_motion": "Li 59%, O 40%"}, {"frequency_cm-1": 410, "symmetry": "B1", "area_percent_of_strongest": "<1", "kinetic_energy_and_motion": "Li 83%, O 17%"}, {"frequency_cm-1": 413, "symmetry": "A2", "area_percent_of_strongest": "<1", "kinetic_energy_and_motion": "Li 64%, O 36%"}, {"frequency_cm-1": 421, "symmetry": "A1", "area_percent_of_strongest": "<1", "kinetic_energy_and_motion": "Li 94%"}, {"frequency_cm-1": 424, "symmetry": "B2", "area_percent_of_strongest": 4, "kinetic_energy_and_motion": "Li 73%, O 27%"}, {"frequency_cm-1": 424, "symmetry": "B1", "area_percent_of_strongest": "<1", "kinetic_energy_and_motion": "Li 84%, O 16%"}, {"frequency_cm-1": 437, "symmetry": "A1", "area_percent_of_strongest": "<1", "kinetic_energy_and_motion": "Li 66%, O 33%"}, {"frequency_cm-1": 453, "symmetry": "B2", "area_percent_of_strongest": "<1", "kinetic_energy_and_motion": "Li 92%"}, {"frequency_cm-1": 457, "symmetry": "A2", "area_percent_of_strongest": "<1", "kinetic_energy_and_motion": "Li 85%, O 15%"}, {"frequency_cm-1": 461, "symmetry": "B1", "area_percent_of_strongest": 4, "kinetic_energy_and_motion": "Li 79%, O 20%"}, {"frequency_cm-1": 471, "symmetry": "B2", "area_percent_of_strongest": "<1", "kinetic_energy_and_motion": "Li 72%, O 27%"}, {"frequency_cm-1": 474, "symmetry": "B1", "area_percent_of_strongest": "<1", "kinetic_energy_and_motion": "Li 91%"}, {"frequency_cm-1": 479, "symmetry": "A1", "area_percent_of_strongest": 2, "kinetic_energy_and_motion": "Li 85%"}, {"frequency_cm-1": 486, "symmetry": "A2", "area_percent_of_strongest": 1, "kinetic_energy_and_motion": "Li 83%, O 16%"}, {"frequency_cm-1": 496, "symmetry": "B2", "area_percent_of_strongest": "<1", "kinetic_energy_and_motion": "Li 80%"}, {"frequency_cm-1": 696, "symmetry": "A1", "area_percent_of_strongest": 21, "kinetic_energy_and_motion": "O 82%; stretches Nb–O antisymmetrically"}, {"frequency_cm-1": 710, "symmetry": "B2", "area_percent_of_strongest": "<1", "kinetic_energy_and_motion": "O 83%, Nb 16%; stretches Nb–O antisymmetrically"}, {"frequency_cm-1": 711, "symmetry": "B1", "area_percent_of_strongest": 2, "kinetic_energy_and_motion": "O 78%, Nb 21%; stretches Nb–O antisymmetrically"}, {"frequency_cm-1": 718, "symmetry": "A1", "area_percent_of_strongest": 2, "kinetic_energy_and_motion": "O 77%, Nb 22%; stretches Nb–O antisymmetrically"}, {"frequency_cm-1": 761, "symmetry": "B2", "area_percent_of_strongest": "<1", "kinetic_energy_and_motion": "O 80%, Nb 18%; stretches Nb–O antisymmetrically"}, {"frequency_cm-1": 762, "symmetry": "A2", "area_percent_of_strongest": 3, "kinetic_energy_and_motion": "O 76%, Nb 22%; stretches Nb–O antisymmetrically"}, {"frequency_cm-1": 817, "symmetry": "A1", "area_percent_of_strongest": 100, "kinetic_energy_and_motion": "O 99%; stretches Nb–O symmetrically"}, {"frequency_cm-1": 826, "symmetry": "B2", "area_percent_of_strongest": 2, "kinetic_energy_and_motion": "O 97%; stretches Nb–O symmetrically"}], "optical_modes_by_where_symmetry_allows_them": {"Raman": "10A2", "Raman and infrared": "13A1 + 9B1 + 13B2"}, "mean_electronic_permittivity": 3.07}, "structure": {"cell": {"a": 6.506, "b": 5.604, "c": 4.895}, "sites": [["Li", "2a", 0, 0.1857, 0], ["Li", "4b", 0.2459, 0.3394, 0.4987], ["Nb", "2a", 0, 0.8365, 0.5058], ["O", "2a", 0, 0.1538, 0.3986], ["O", "2a", 0, 0.8344, 0.8854], ["O", "4b", 0.2355, 0.6757, 0.3977]], "relaxed_in": "r²SCAN", "starting_structure": "a calculated one from the Open Quantum Materials Database"}, "ground_state": {"method": "r²SCAN", "program": "dft", "energy_above_hull_meV_per_atom": 21, "magnetic_order": "none"}, "notes_on_the_results": {"notes": ["In the vibration at 817 cm⁻¹, with the largest move of an atom taken as 0.1 Å, the first-order changes of length include +0.06 to +0.10 Å for Nb–O (1.85 to 1.86 Å long) and −0.04 to −0.02 Å for Li–O (1.95 to 2.05 Å long, and changing most at 1.97).", "For the three strongest lines, the sites with at least 15% of the kinetic energy are: O3 (62%) and O1 (26%) in the A1 line at 817 cm⁻¹; O2 (73%) in the A1 line at 696 cm⁻¹; O2 (36%), O3 (33%) and O1 (16%) in the B1 line at 367 cm⁻¹. An element's sites are numbered in the structure's order.", "Polar modes are given at their transverse frequencies, with only the Raman area that is scattered within about 15 cm⁻¹ of those. Their longitudinal and oblique waves scatter at other frequencies, up to 867 cm⁻¹, and are left out of the lines, the total and the shares.", "The remaining notes are on the crystal's structure and ground state.", "The crystal lies 21 meV per atom above another structure of this formula, a measured one (COD 2009724) in space group I-43m."]}, "run_times": {"this_property": ["r²SCAN DFPT Γ-point phonons, permittivity and Born charges with their ground state (16 atoms, 48 k-points, further k-points of its own for the field's response): 24 s on 16 vCPUs (AMD EPYC).", "r²SCAN DFPT Raman tensors and χ⁽²⁾ with their ground state (16 atoms, 36 k-points, further k-points of its own for the field's response): 43 s on 16 vCPUs (AMD EPYC).", "Together these used 18 vCPU-minutes."]}}